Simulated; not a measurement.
{"formula": "ZnO", "space_group": "R3m", "property": "spin–orbit splittings at the band edges", "method": {"name": "r²SCAN with spin–orbit coupling", "program": "dft", "known_error": "In our tests on 11 semiconductors with no atom heavier than tellurium, r²SCAN's split-off energies were typically 5% under the measured ones (in Carrier and Wei, arXiv:cond-mat/0403409), while its gaps are usually too narrow, and its spin splittings have had only one test against measurement (Sakano et al., arXiv:1205.3005)."}, "notes": ["The bands, and so the gap, were made self-consistent with spin–orbit coupling, with no atom moved.", "The remaining notes are on the crystal's structure and ground state.", "The gap of an oxide of Zn, Cd, In or tetravalent Sn in r²SCAN is often half the real one."], "structure": {"cell": {"a": 3.226, "c": 31.421}, "sites": [["Zn", "3a", 0, 0, 0], ["Zn", "3a", 0, 0, 0.1666], ["Zn", "3a", 0, 0, 0.4167], ["Zn", "3a", 0, 0, 0.5832], ["O", "3a", 0, 0, 0.0629], ["O", "3a", 0, 0, 0.2294], ["O", "3a", 0, 0, 0.4795], ["O", "3a", 0, 0, 0.6461]], "relaxed_in": "r²SCAN", "starting_structure": "a calculated one from the Open Quantum Materials Database"}, "values": {"r²SCAN_gap_without_the_coupling_eV": 1.18, "r²SCAN_gap_with_the_coupling_eV": 1.15, "valence_top_at": "Γ", "conduction_bottom_at": "Γ", "valence_spin_splitting_meV": 0, "valence_spin_splitting_coefficient_α_eV_Å": "under 0.05", "conduction_spin_splitting_meV": 0, "conduction_spin_splitting_coefficient_α_eV_Å": "under 0.05"}, "measured": ["Measured on ZnO (P63mc): band gap 3.2 eV (bulk).", "Measured on ZnO (hexagonal, P63mc): band gap 3.3 eV."], "ground_state": {"method": "r²SCAN", "program": "dft", "energy_above_hull_meV_per_atom": 0, "magnetic_order": "none"}, "notes_on_the_results": {"notes": ["Without the coupling, the valence edge at Γ has three levels within 45 meV. With it, the second pair of levels there lies 35 meV lower than the first, and the third 71 meV lower. The closest fit to one threefold level has a split-off energy of 42 meV, with the reverse of the coupling's sign in p orbitals. That doesn't count as a value, since unrelated levels can fit so small an energy by chance.", "Without the coupling, the conduction edge isn't a threefold level that lies clear of the other bands, so it gets no split-off energy.", "Spins at the valence edge: the band's two branches lie within 1 meV of each other. Near Γ they have no splitting that is linear in k, or one with a coefficient under 0.05 eV Å. The fit gives about 0.014, which is too small to be resolved here.", "Spins at the conduction edge: the band's two branches lie within 1 meV of each other. Near Γ they have no splitting that is linear in k, or one with a coefficient under 0.05 eV Å."]}, "run_times": {"this_property": ["r²SCAN+SOC single point with band energies (8 atoms, 98 k-points, with a search for the band edges over many further k-points): 13 s on 16 vCPUs (AMD EPYC)."]}}